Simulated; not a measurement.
{"formula": "K2PbCuCl6", "space_group": "P2_1/c", "property": "electric field gradients and quadrupole couplings", "method": {"name": "r²SCAN+U+rVV10 (U = 3 eV on Cu)", "program": "dft", "known_error": "In our tests on 74 crystals, none a known magnet or with a U, 83 quadrupole couplings lay typically 10% from the measured ones, but small ones can be far off, and in four salts with nearly degenerate d orbitals Fe's Mössbauer splittings were mostly 1.6 to 3 times too large."}, "notes": ["The gradients are for atoms at rest. Vzz is the tensor's principal value of largest size. A coupling is the size of eQVzz/h, for the isotope's tabulated quadrupole moment Q (Stone, IAEA, INDC(NDS)-0833, 2021). A site's number counts its element's sites in the structure's order.", "Spin–orbit coupling is left out, which can move the gradients at and beside Pb. In our tests it moved some heavy elements' by next to nothing, and Bi's in Bi₂Se₃ by over half.", "We haven't compared a gradient at Pb with measurement, so the known error doesn't cover it.", "The gradients are those of the magnetic state, whose order, uneven filling of the orbitals or slight distortion can give a site a gradient or an asymmetry that the structure's symmetry forbids. Where it makes a site's atoms differ, the largest is given. An NQR line leaves out the hyperfine field of that order, which would split it.", "The remaining notes are on the crystal's structure and ground state.", "In our tests on five chlorides and bromides, the gap in r²SCAN with a U was up to 1.5 eV too narrow.", "r²SCAN+U+rVV10 can choose the wrong magnetic order, or give one to a crystal that really has none.", "Where Cu is beyond divalent, the gap and the moments can be false: r²SCAN with a U gave both to LaCuO₃, whose films are paramagnetic metals (Wang et al., arXiv:2504.07369, 2025)."], "caution": "Some of these results are doubtful; see the notes after them.", "values": {"sites": {"K": {"Vzz_1e21_V_per_m2": -0.66, "asymmetry": 0.61, "isotope": "39K", "quadrupole_coupling_size_MHz": 0.956, "highest_NQR_line_MHz": 0.506}, "Pb": {"Vzz_1e21_V_per_m2": -11.0, "asymmetry": 0.88}, "Cu": {"Vzz_1e21_V_per_m2": 18.3, "asymmetry": 0.42, "Vzz_axis": "towards a neighbouring Cl", "isotope": "63Cu", "quadrupole_coupling_size_MHz": 97.4, "highest_NQR_line_MHz": 50.1}, "Cl1": {"Vzz_1e21_V_per_m2": 15.2, "asymmetry": 0.17, "isotope": "35Cl", "quadrupole_coupling_size_MHz": 30.1, "highest_NQR_line_MHz": 15.1}, "Cl2": {"Vzz_1e21_V_per_m2": 11.0, "asymmetry": 0.06, "isotope": "35Cl", "quadrupole_coupling_size_MHz": 21.8, "highest_NQR_line_MHz": 10.9}, "Cl3": {"Vzz_1e21_V_per_m2": 8.9, "asymmetry": 0.06, "isotope": "35Cl", "quadrupole_coupling_size_MHz": 17.6, "highest_NQR_line_MHz": 8.8}}}, "structure": {"cell": {"a": 7.087, "b": 7.534, "c": 12.279, "beta": 126.56}, "sites": [["K", "4e", 0.274, 0.0788, 0.7486], ["Pb", "2a", 0, 0, 0], ["Cu", "2d", 0.5, 0, 0.5], ["Cl", "4e", 0.181, 0.0229, 0.279], ["Cl", "4e", 0.2562, 0.6812, 0.0449], ["Cl", "4e", 0.3759, 0.2094, 0.0528]], "relaxed_in": "r²SCAN+U+rVV10 (U = 3 eV on Cu)", "starting_structure": "a calculated one from the Alexandria database"}, "ground_state": {"method": "r²SCAN+U+rVV10", "program": "dft", "energy_above_hull_meV_per_atom": 50, "magnetic_order": "antiferromagnetic"}, "notes_on_the_results": {"notes": ["By Löwdin's projections, Cu's d orbitals hold 9.41 electrons, and dxy + dx²−y² − (dxz + dyz)/2 − dz² is +0.54, with z along the axis of Vzz. These counts move charge from anions to cations, so they compare only between sites with like neighbours, and to about 0.03 electron. A positive imbalance makes Vzz more positive, but uneven p orbitals, which aren't counted, often outweigh it.", "Where the asymmetry is near 1, Vzz's sign and axis say little.", "The remaining notes are on the crystal's structure and ground state.", "The electrons with a U may settle in several states, and this is the lowest that a search found in this cell.", "The ground state's band edges weren't searched for again with spin–orbit coupling, so its gap with that may be too wide."]}, "run_times": {"this_property": ["r²SCAN+U+rVV10 single point with electric field gradients (40 atoms, 36 k-points, spin-polarised): 78 s on 16 vCPUs (Intel Xeon).", "r²SCAN+U+rVV10 single point (40 atoms, 36 k-points, spin-polarised): 2.4 min on 16 vCPUs (Intel Xeon).", "Together these used 59 vCPU-minutes."]}}